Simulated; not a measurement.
{"formula": "CsP3O8", "space_group": "P-3", "property": "electric field gradients and quadrupole couplings", "method": {"name": "r²SCAN", "program": "dft", "known_error": "In our tests on 74 crystals, 83 quadrupole couplings of various elements lay typically 10% from the measured ones, and within 25% four times in five, though small ones can be far off."}, "notes": ["The gradients are for atoms at rest. Vzz is the tensor's principal value of largest size. A coupling is the size of eQVzz/h, for the isotope's tabulated quadrupole moment Q (Stone, IAEA, INDC(NDS)-0833, 2021). A site's number counts its element's sites in the structure's order.", "The remaining notes are on the crystal's structure and ground state.", "The gap in r²SCAN is typically 20 to 30% too narrow, by our tests."], "structure": {"cell": {"a": 4.552, "c": 9.261}, "sites": [["Cs", "1a", 0, 0, 0], ["P", "1b", 0, 0, 0.5], ["P", "2d", "1/3", "2/3", 0.3324], ["O", "2d", "1/3", "2/3", 0.1728], ["O", "6g", 0.0472, 0.3218, 0.3929]], "relaxed_in": "r²SCAN", "starting_structure": "a calculated one from the Open Quantum Materials Database"}, "values": {"sites": {"Cs": {"Vzz_1e21_V_per_m2": 1.62, "asymmetry": 0.0, "isotope": "133Cs", "quadrupole_coupling_size_MHz": 0.134, "highest_NQR_line_MHz": 0.029}, "P1": {"Vzz_1e21_V_per_m2": 0.34, "asymmetry": 0.0}, "P2": {"Vzz_1e21_V_per_m2": -5.97, "asymmetry": 0.0}, "O1": {"Vzz_1e21_V_per_m2": 7.74, "asymmetry": 0.0, "Vzz_axis": "along c (towards a neighbouring P)", "isotope": "17O", "quadrupole_coupling_size_MHz": 4.79, "highest_NQR_line_MHz": 1.44}, "O2": {"Vzz_1e21_V_per_m2": 15.2, "asymmetry": 0.37, "Vzz_axis": "at 21° to its shortest bond (to P)", "isotope": "17O", "quadrupole_coupling_size_MHz": 9.38, "highest_NQR_line_MHz": 2.74}}}, "ground_state": {"method": "r²SCAN", "program": "dft", "energy_above_hull_meV_per_atom": 10, "magnetic_order": "none"}, "notes_on_the_results": {"notes": ["By Löwdin's projections, O1's p orbital along the axis of Vzz holds 1.55 electrons, and the two across it 1.74 each on average; O2's p orbital along the axis of Vzz holds 1.46 electrons, and the two across it 1.82 each on average. These counts move charge from anions to cations, so they compare only between sites with like neighbours, and to about 0.03 electron. In our tests such counts followed large changes of a gradient, but not always those of about 10%."]}, "run_times": {"this_property": ["r²SCAN single point with electric field gradients (12 atoms, 243 k-points): 10 s on 4 vCPUs (AMD EPYC).", "r²SCAN single point (12 atoms, 243 k-points): 10 s on 4 vCPUs (AMD EPYC).", "Together these used 80 vCPU-seconds."]}}